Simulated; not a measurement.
{"formula": "Rb4Pa3UO12", "space_group": "Im-3m", "property": "refractive index and optical absorption", "method": {"name": "r²SCAN by independent particles, moved to HSE06's gap, without excitons, local fields, phonons or spin–orbit coupling", "program": "dft", "known_error": "We have no test on magnets, and in our tests on 54 other crystals with direct gaps over 1.2 eV, it missed the refractive index measured below the gap by 3% on average."}, "notes": ["Spin–orbit coupling, which is left out, splits a partly filled f shell, and may change the gap and this spectrum markedly.", "The onsets share the error of HSE06's gap. We have no test on such magnets, and in our tests on four magnetic dioxides of actinides HSE06 missed the measured gap by 0.3 eV on average.", "The remaining notes are on the crystal's structure and ground state.", "Few compounds of Pa have been made, so a missing competing phase is likelier than usual.", "A partly filled 5f shell has several states in r²SCAN, and a calculation can end in one that is up to 0.1 eV per atom above the lowest, with another gap and another ranking of the magnetic orders.", "The ground state's moments on uranium are the spins alone, without the orbital moments that spin–orbit coupling brings. The real moments on uranium, and their order, may be quite different, or they may vanish.", "r²SCAN puts the filled 5f levels of uranium too high and the empty ones too low, so the real gap may be much wider than r²SCAN's, as it was by 1.5 to 2 eV in our tests of three dioxides.", "With spin–orbit coupling a gap in r²SCAN is usually too narrow, so it needn't be nearer the real one than the gap without.", "r²SCAN can choose the wrong magnetic order, or give one to a crystal that really has none."], "caution": "The crystal's structure or ground state is in some doubt; see the notes after the results.", "values": {"refractive_index_at_long_wavelengths": 1.93, "electronic_permittivity": 3.71, "refractive_index_at_589_nm": 1.96, "abbe_number": 41, "onset_of_direct_absorption_at_1_per_μm_eV": 6.0, "onset_above_band_gap_eV": 1.98, "onset_of_direct_absorption_at_10_per_μm_eV": 6.05, "direct_absorption_at_589_nm_per_μm": 0, "efficiency_of_an_ideal_solar_cell_0.5_μm_thick_by_direct_absorption_percent": 0.0}, "structure": {"cell": {"a": 8.738}, "sites": [["Rb", "8c", 0.25, 0.25, 0.25], ["Pa", "6b", 0, 0.5, 0.5], ["U", "2a", 0, 0, 0], ["O", "12d", 0.25, 0, 0.5], ["O", "12e", 0.2486, 0, 0]], "relaxed_in": "r²SCAN", "starting_structure": "a calculated one from the Alexandria database"}, "ground_state": {"method": "r²SCAN", "program": "dft", "energy_above_hull_meV_per_atom": 1, "magnetic_order": "ferromagnetic", "kind_of_order_is_decided_in_this_method": false}, "notes_on_the_results": {"notes": ["Every transition is moved up by 2.18 eV, which makes the least direct gap 4.02 eV, as in HSE06. That is also its band gap. The calculated cell is nearly 4 copies of a smaller one, whose bands it folds together, so the least direct gap here may be an indirect gap of that smaller cell.", "The transition across r²SCAN's least direct gap, at Γ in this cell's folded zone, is forbidden or nearly so: its Kane energy 2|p|²/m is under 0.01 eV. The first transition at that point whose mean Kane energy is 1 eV or more lies 2.02 eV higher.", "Direct absorption that is under 1 per μm, but can still matter in a thick piece, begins at the least direct gap of 4.02 eV.", "Up to 11 eV, the mean ε₂, smoothed by 0.1 eV, has peaks of 4.3 at 6.6 eV, 7.8 at 8.3 eV and 4.1 at 9.7 eV.", "The shift exceeds the gap that it corrects, so the strength of the absorption near the edge is uncertain. Where that absorption is strong, the index is uncertain too, even at long wavelengths. In a magnet one shift for all transitions is crude, and those within an ion's own shell, which colour many such crystals, are missing. With Pa and uranium, spin–orbit coupling could lower the edge by anything from almost nothing to about 1.2 eV, and no value from this spectrum is corrected for that. If p, d or f levels of Pa and uranium form a band edge, spin–orbit coupling mixes them, which can brighten a weak or forbidden transition, though not one that parity forbids. r²SCAN misplaces the f levels of Pa and uranium, so the transitions from or to them are unreliable.", "The remaining notes are on the crystal's structure and ground state.", "The magnetic order is undecided, since the lowest states are too close to rank with confidence. The spins lie 7.6 Å or more apart and hardly couple, so they would be paramagnetic at all but the lowest temperatures."]}, "run_times": {"this_property": ["HSE06 single point with band energies, 2 runs (20 atoms, 3×3×3 k-mesh, bands at 3 k-points, spin-polarised): 3.0 to 3.4 min each on 16 vCPUs (Intel Xeon).", "PBEsol+U single point, 2 runs (20 atoms, 2×2×2 k-mesh, spin-polarised): 20 to 22 s each on 4 vCPUs (Intel Xeon).", "PBEsol+U search for the lowest filling of the orbitals (20 atoms, 2×2×2 k-mesh, spin-polarised, light settings): 90 s on 4 vCPUs (Intel Xeon).", "r²SCAN single point with independent-particle optics, 2 runs (20 atoms, 6×6×6 k-mesh, spin-polarised): 30 s (1 k-point for the optics, 79 empty bands) and 3.7 min (116 empty bands, k·p interpolation between the k-points) on 16 vCPUs (Intel Xeon).", "Together these used 3.0 vCPU-hours."]}}